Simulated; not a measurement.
{"formula": "TbO2", "space_group": "Fm-3m", "property": "relaxed structure and ground state", "method": {"name": "PBEsol+U (U = 5 eV on Tb)", "program": "dft", "in_general": "The crystal is relaxed with density functional theory in a plane-wave PAW code, using PBEsol+U, with spin. That is PBEsol, a GGA functional, with Dudarev's U of 5 eV on Sm, 5 eV on Tb and 5 eV on Tm. DFT starts from a learned potential's guess (PET-MAD or PET-OMat) where that lies near the starting structure, and from the starting structure too where the guess goes far. A few collinear magnetic orders are tried wherever a moment survives, and the relaxation keeps the starting symmetry unless such an order, or an order of the orbitals, lowers it. All this is at 0 K, for perfectly ordered crystals, without zero-point energy, spin–orbit coupling or long-range dispersion forces.", "caveats": ["The U of 5 eV was chosen here among published values, partly by the measured gaps of the lanthanides' sesquioxides, of which this crystal isn't one.", "Its ground states have the 4f electrons of Tb in the valence, without multiplets, so a moment is a spin moment alone."]}, "caution": "Some of these results are doubtful; see the notes after them.", "values": {"volume_Å3_per_atom": 12.16, "density_g_per_cm3": 8.69, "formation_energy_eV_per_atom": -2.79, "band_gap_eV": 0.0, "magnetic_order": "antiferromagnetic", "net_spin_moment_μB_per_formula_unit": 0.0, "largest_atomic_spin_moment_μB": 6.34}, "structure": {"cell": {"a": 5.265}, "sites": [["Tb", "4a", 0, 0, 0], ["O", "8c", 0.25, 0.25, 0.25]], "relaxed_in": "PBEsol+U (U = 5 eV on Tb)", "starting_structure": "a calculated one from the Materials Project", "before_relaxation": {"space_group": "Fm-3m", "cell": {"a": 5.472}, "sites": [["Tb", "4a", 0, 0, 0], ["O", "8c", 0.25, 0.25, 0.25]]}}, "notes_on_the_results": {"notes": ["Relaxed TbO₂: space group Fm-3m, 3 atoms in the primitive cell, 12.16 Å³ per atom, 8.69 g/cm³", "Neighbours: Tb has 8 O at 2.28 Å [TbO₈ cube]. O has 4 Tb at 2.28 Å. The shortest Tb–Tb distance is 3.72 Å.", "Formation energy: −2.790 eV per atom, from hcp Tb (space group P6_3/mmc, ferromagnetic in PBEsol+U) and O₂ molecules.", "Tb's 4f electrons are in the valence, without spin–orbit coupling or multiplets, so its moment is a spin moment alone.", "Magnetism: antiferromagnetic, with no net moment. Spins are opposed in half of the Tb–Tb pairs at 3.72 Å and in all at 5.27 Å. The spins form alternating (111) layers, 3.0 Å apart. The moments within atomic spheres, whose radii are about 0.4 of each atom's shortest bond and so grow with it, are Tb ±6.34, O ±0.12 μB.", "This is the lowest state found from five collinear starts. On the structure relaxed from parallel spins, rougher runs with fewer k-points give the states these energies in meV per Tb, by the share of Tb–Tb pairs that are opposed: this order (half at 3.74 Å and all at 5.28 Å), −40; 2/3 at 3.74 Å and 1/3 at 5.28 Å, −40; 2/3 at 3.74 Å and none at 5.28 Å, −37; 1/3 at 3.74 Å and 1/3 at 5.28 Å, −23; parallel, 0. With each relaxed and with the full k-points, this state lies 40 meV per Tb below parallel spins.", "This order strains the crystal by up to 0.7%, which is averaged out in the structure above.", "Occupations of the f shells' natural orbitals, out of 1 for each spin, with U = 5 eV on Tb: Tb, majority 0.99 × 7 and minority 0.50, 0.05 × 2, 0.04, 0.02 × 3.", "These electrons may settle in several states, and this is the lowest that a search found in this cell.", "Band gap (PBEsol+U): none, so it is a metal. The density of states at the Fermi level, averaged over about 0.1 eV, is 0.35 per eV per atom."], "on_the_method": {"caveats": ["By its 4f occupations, its ground state is partly or mostly Tb³⁺ with holes in the O bands, and not the Tb⁴⁺ that the formula implies."]}}, "run_times": {"this_calculation": ["The learned potential PET-OMat, first guess at the structure, which DFT may not use (3 atoms): 10 s on 4 vCPUs (Intel Xeon).", "PBEsol+U single point, 10 runs (spin-polarised): from 3 s (3 atoms, 6×6×6 k-mesh) to 21 s (12 atoms, 128 k-points, light settings) on 4 vCPUs (Intel Xeon), summing to 87 s.", "PBEsol+U single point, 2 runs (spin-polarised): 16 s (6 atoms, 4,096 k-points) and 18 s (12 atoms, 2,048 k-points) on 16 vCPUs (AMD EPYC).", "PBEsol+U search for the lowest filling of the orbitals, 2 runs (spin-polarised, light settings): 3 s (3 atoms, 4×4×4 k-mesh) and 4 s (6 atoms, 32 k-points) on 4 vCPUs (Intel Xeon).", "PBEsol+U relaxation, 3 runs (spin-polarised): from 14 s (3 atoms, 1,024 k-points, 4 steps) to 46 s (6 atoms, 500 k-points, 6 steps) on 4 vCPUs (Intel Xeon), summing to 1.8 min.", "PBEsol+U relaxation (12 atoms, 245 k-points, spin-polarised, 5 steps): 13 s on 16 vCPUs (AMD EPYC).", "PBEsol+U single point with band energies (6 atoms, 4,096 k-points, bands at 300 k-points, spin-polarised): 12 s on 16 vCPUs (AMD EPYC).", "Together these used 30 vCPU-minutes."]}}